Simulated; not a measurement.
{"formula": "Sr6YFe(BO3)6", "space_group": "R-3", "property": "infrared spectrum", "method": {"name": "r²SCAN+U (U = 2.5 eV on Fe), from the harmonic vibrations at Γ and the Born charges, with those charges from Berry phases, and with the electronic permittivity in HSE06", "program": "dft", "known_error": "In our tests of r²SCAN on 200 measured infrared and Raman lines of 41 crystals, half of the frequencies were within 1.6% and nine in ten within 7%, soft ones worst, but no intensity was compared with a measurement; none of those tests was on a magnet."}, "notes": ["In our tests HSE06's electronic permittivity was 5% below the measured one in MnO, and 7 to 25% below PBEsol+U's in four oxides.", "By symmetry, the optical modes are 15Ag + 15Eg, seen in Raman spectra alone; and 16Au + 16Eu, seen in infrared spectra alone.", "The lines are at their harmonic, transverse frequencies. Stability away from Γ wasn't calculated. Intensities are areas, averaged over directions and for a mole of the formula as it's written. A relative one has the largest as 100, and is null where symmetry forbids the line. Brackets give the direction of the field that is absorbed. Only the main shares of the kinetic energy are given. A line with no motion named may still stretch bonds.", "The remaining notes are on the crystal's structure and ground state.", "In our tests on oxides, the gap in r²SCAN with a U missed measured ones by 0.5 eV on average, and was about as often too wide as too narrow.", "r²SCAN+U can choose the wrong magnetic order, or give one to a crystal that really has none."], "caution": "The crystal's structure or ground state is in some doubt; see the notes after the results.", "structure": {"cell": {"a": 12.202, "c": 9.182}, "sites": [["Sr", "18f", 0.043, 0.4714, 0.3062], ["Y", "3a", 0, 0, 0], ["Fe", "3b", 0, 0, 0.5], ["B", "18f", 0.0574, 0.1939, 0.2403], ["O", "18f", 0.0055, 0.263, 0.1904], ["O", "18f", 0.0341, 0.872, 0.1496], ["O", "18f", 0.0461, 0.1596, 0.386]], "relaxed_in": "r²SCAN+U (U = 2.5 eV on Fe)", "starting_structure": "a calculated one from the Materials Cloud three-dimensional crystals database, as copied in the data set Massive Atomic Diversity"}, "values": {"infrared_active_lines": 32, "strongest_line_cm-1": 1192, "its_intensity_km_per_mol": 7789, "total_intensity_km_per_mol": 24994, "highest_polar_longitudinal_frequency_cm-1": 1352, "lines": [{"frequency_cm-1": 93, "symmetry": "Ag", "relative_intensity": null, "raman_active": true, "kinetic_energy": "Sr 84%"}, {"frequency_cm-1": 100, "symmetry": "Au (∥ c)", "relative_intensity": 0, "raman_active": false, "kinetic_energy": "Sr 84%"}, {"frequency_cm-1": 102, "symmetry": "Eu (⊥ c)", "relative_intensity": 1, "raman_active": false, "kinetic_energy": "Sr 76%"}, {"frequency_cm-1": 103, "symmetry": "Eg", "relative_intensity": null, "raman_active": true, "kinetic_energy": "Sr 95%"}, {"frequency_cm-1": 110, "symmetry": "Ag", "relative_intensity": null, "raman_active": true, "kinetic_energy": "Sr 75%, O 24%"}, {"frequency_cm-1": 118, "symmetry": "Eu (⊥ c)", "relative_intensity": 2, "raman_active": false, "kinetic_energy": "Sr 71%, Y 15%"}, {"frequency_cm-1": 119, "symmetry": "Au (∥ c)", "relative_intensity": 3, "raman_active": false, "kinetic_energy": "Sr 42%, O 31%, Y 20%"}, {"frequency_cm-1": 135, "symmetry": "Eg", "relative_intensity": null, "raman_active": true, "kinetic_energy": "Sr 92%"}, {"frequency_cm-1": 150, "symmetry": "Ag", "relative_intensity": null, "raman_active": true, "kinetic_energy": "O 66%, Sr 27%"}, {"frequency_cm-1": 151, "symmetry": "Ag", "relative_intensity": null, "raman_active": true, "kinetic_energy": "Sr 91%"}, {"frequency_cm-1": 154, "symmetry": "Au (∥ c)", "relative_intensity": 0, "raman_active": false, "kinetic_energy": "Sr 60%"}, {"frequency_cm-1": 155, "symmetry": "Eu (⊥ c)", "relative_intensity": 6, "raman_active": false, "kinetic_energy": "O 34%, Y 27%, Sr 19%"}, {"frequency_cm-1": 166, "symmetry": "Au (∥ c)", "relative_intensity": 2, "raman_active": false, "kinetic_energy": "O 49%, Y 20%, Sr 18%"}, {"frequency_cm-1": 168, "symmetry": "Eg", "relative_intensity": null, "raman_active": true, "kinetic_energy": "Sr 88%"}, {"frequency_cm-1": 178, "symmetry": "Eu (⊥ c)", "relative_intensity": 3, "raman_active": false, "kinetic_energy": "O 53%, Sr 25%"}, {"frequency_cm-1": 193, "symmetry": "Eg", "relative_intensity": null, "raman_active": true, "kinetic_energy": "O 85%", "motion": "shifts BO₃ groups"}, {"frequency_cm-1": 193, "symmetry": "Eu (⊥ c)", "relative_intensity": 19, "raman_active": false, "kinetic_energy": "O 63%, Sr 24%"}, {"frequency_cm-1": 200, "symmetry": "Ag", "relative_intensity": null, "raman_active": true, "kinetic_energy": "O 83%"}, {"frequency_cm-1": 207, "symmetry": "Eg", "relative_intensity": null, "raman_active": true, "kinetic_energy": "O 86%"}, {"frequency_cm-1": 213, "symmetry": "Au (∥ c)", "relative_intensity": 3, "raman_active": false, "kinetic_energy": "O 57%, Sr 24%"}, {"frequency_cm-1": 217, "symmetry": "Eu (⊥ c)", "relative_intensity": 5, "raman_active": false, "kinetic_energy": "O 67%, Sr 21%"}, {"frequency_cm-1": 230, "symmetry": "Eg", "relative_intensity": null, "raman_active": true, "kinetic_energy": "O 87%", "motion": "turns BO₃ groups"}, {"frequency_cm-1": 231, "symmetry": "Au (∥ c)", "relative_intensity": 0, "raman_active": false, "kinetic_energy": "O 66%, Fe 17%"}, {"frequency_cm-1": 238, "symmetry": "Eu (⊥ c)", "relative_intensity": 5, "raman_active": false, "kinetic_energy": "O 81%", "motion": "turns BO₃ groups"}, {"frequency_cm-1": 238, "symmetry": "Ag", "relative_intensity": null, "raman_active": true, "kinetic_energy": "O 86%", "motion": "turns BO₃ groups"}, {"frequency_cm-1": 261, "symmetry": "Eg", "relative_intensity": null, "raman_active": true, "kinetic_energy": "O 85%", "motion": "shifts BO₃ groups"}, {"frequency_cm-1": 268, "symmetry": "Au (∥ c)", "relative_intensity": 6, "raman_active": false, "kinetic_energy": "O 75%, Y 16%"}, {"frequency_cm-1": 274, "symmetry": "Au (∥ c)", "relative_intensity": 16, "raman_active": false, "kinetic_energy": "O 51%, Fe 39%"}, {"frequency_cm-1": 275, "symmetry": "Ag", "relative_intensity": null, "raman_active": true, "kinetic_energy": "O 82%", "motion": "shifts BO₃ groups"}, {"frequency_cm-1": 289, "symmetry": "Eu (⊥ c)", "relative_intensity": 3, "raman_active": false, "kinetic_energy": "O 67%", "motion": "shifts BO₃ groups"}, {"frequency_cm-1": 292, "symmetry": "Eg", "relative_intensity": null, "raman_active": true, "kinetic_energy": "O 87%", "motion": "shifts BO₃ groups"}, {"frequency_cm-1": 315, "symmetry": "Au (∥ c)", "relative_intensity": 3, "raman_active": false, "kinetic_energy": "O 82%"}, {"frequency_cm-1": 331, "symmetry": "Eu (⊥ c)", "relative_intensity": 0, "raman_active": false, "kinetic_energy": "O 72%, Fe 20%", "motion": "turns BO₃ groups"}, {"frequency_cm-1": 337, "symmetry": "Ag", "relative_intensity": null, "raman_active": true, "kinetic_energy": "O 88%"}, {"frequency_cm-1": 341, "symmetry": "Eu (⊥ c)", "relative_intensity": 16, "raman_active": false, "kinetic_energy": "O 63%, Fe 19%"}, {"frequency_cm-1": 343, "symmetry": "Eg", "relative_intensity": null, "raman_active": true, "kinetic_energy": "O 93%", "motion": "turns BO₃ groups"}, {"frequency_cm-1": 365, "symmetry": "Au (∥ c)", "relative_intensity": 3, "raman_active": false, "kinetic_energy": "O 84%", "motion": "turns BO₃ groups"}, {"frequency_cm-1": 428, "symmetry": "Ag", "relative_intensity": null, "raman_active": true, "kinetic_energy": "O 89%", "motion": "turns BO₃ groups"}, {"frequency_cm-1": 577, "symmetry": "Eg", "relative_intensity": null, "raman_active": true, "kinetic_energy": "O 91%", "motion": "bends BO₃ groups"}, {"frequency_cm-1": 579, "symmetry": "Eu (⊥ c)", "relative_intensity": 2, "raman_active": false, "kinetic_energy": "O 91%", "motion": "bends BO₃ groups"}, {"frequency_cm-1": 581, "symmetry": "Au (∥ c)", "relative_intensity": 0, "raman_active": false, "kinetic_energy": "O 91%", "motion": "bends BO₃ groups"}, {"frequency_cm-1": 585, "symmetry": "Ag", "relative_intensity": null, "raman_active": true, "kinetic_energy": "O 92%", "motion": "bends BO₃ groups"}, {"frequency_cm-1": 593, "symmetry": "Au (∥ c)", "relative_intensity": 0, "raman_active": false, "kinetic_energy": "O 90%", "motion": "bends BO₃ groups"}, {"frequency_cm-1": 601, "symmetry": "Eg", "relative_intensity": null, "raman_active": true, "kinetic_energy": "O 90%", "motion": "bends BO₃ groups"}, {"frequency_cm-1": 607, "symmetry": "Ag", "relative_intensity": null, "raman_active": true, "kinetic_energy": "O 87%", "motion": "bends BO₃ groups"}, {"frequency_cm-1": 613, "symmetry": "Eu (⊥ c)", "relative_intensity": 0, "raman_active": false, "kinetic_energy": "O 89%", "motion": "bends BO₃ groups"}, {"frequency_cm-1": 746, "symmetry": "Eu (⊥ c)", "relative_intensity": 16, "raman_active": false, "kinetic_energy": "B 79%, O 21%", "motion": "bends BO₃ groups"}, {"frequency_cm-1": 752, "symmetry": "Au (∥ c)", "relative_intensity": 1, "raman_active": false, "kinetic_energy": "B 78%, O 21%", "motion": "bends BO₃ groups"}, {"frequency_cm-1": 762, "symmetry": "Eg", "relative_intensity": null, "raman_active": true, "kinetic_energy": "B 77%, O 23%", "motion": "bends BO₃ groups"}, {"frequency_cm-1": 768, "symmetry": "Ag", "relative_intensity": null, "raman_active": true, "kinetic_energy": "B 75%, O 25%", "motion": "bends BO₃ groups"}, {"frequency_cm-1": 925, "symmetry": "Au (∥ c)", "relative_intensity": 0, "raman_active": false, "kinetic_energy": "O 99%", "motion": "stretches B–O symmetrically"}, {"frequency_cm-1": 930, "symmetry": "Eg", "relative_intensity": null, "raman_active": true, "kinetic_energy": "O 99%", "motion": "stretches B–O symmetrically"}, {"frequency_cm-1": 934, "symmetry": "Eu (⊥ c)", "relative_intensity": 0, "raman_active": false, "kinetic_energy": "O 99%", "motion": "stretches B–O symmetrically"}, {"frequency_cm-1": 942, "symmetry": "Ag", "relative_intensity": null, "raman_active": true, "kinetic_energy": "O 99%", "motion": "stretches B–O symmetrically"}, {"frequency_cm-1": 1192, "symmetry": "Au (∥ c)", "relative_intensity": 100, "raman_active": false, "kinetic_energy": "B 77%, O 23%", "motion": "stretches B–O antisymmetrically"}, {"frequency_cm-1": 1194, "symmetry": "Eg", "relative_intensity": null, "raman_active": true, "kinetic_energy": "B 75%, O 25%", "motion": "stretches B–O antisymmetrically"}, {"frequency_cm-1": 1221, "symmetry": "Eu (⊥ c)", "relative_intensity": 19, "raman_active": false, "kinetic_energy": "B 74%, O 26%", "motion": "stretches B–O antisymmetrically"}, {"frequency_cm-1": 1292, "symmetry": "Eu (⊥ c)", "relative_intensity": 80, "raman_active": false, "kinetic_energy": "B 73%, O 27%", "motion": "stretches B–O antisymmetrically"}, {"frequency_cm-1": 1293, "symmetry": "Ag", "relative_intensity": null, "raman_active": true, "kinetic_energy": "B 72%, O 28%", "motion": "stretches B–O antisymmetrically"}, {"frequency_cm-1": 1298, "symmetry": "Eg", "relative_intensity": null, "raman_active": true, "kinetic_energy": "B 73%, O 27%", "motion": "stretches B–O antisymmetrically"}, {"frequency_cm-1": 1313, "symmetry": "Au (∥ c)", "relative_intensity": 3, "raman_active": false, "kinetic_energy": "B 73%, O 27%", "motion": "stretches B–O antisymmetrically"}, {"frequency_cm-1": 1314, "symmetry": "Ag", "relative_intensity": null, "raman_active": true, "kinetic_energy": "B 70%, O 30%", "motion": "stretches B–O antisymmetrically"}]}, "ground_state": {"method": "r²SCAN+U", "program": "dft", "energy_above_hull_meV_per_atom": 0, "magnetic_order": "ferromagnetic", "kind_of_order_is_decided_in_this_method": false}, "notes_on_the_results": {"notes": ["The Born charges, as means over directions and each element's atoms, are 2.51 for Sr, 3.74 for Y, 3.58 for Fe, 2.10 for B and −1.94 for O.", "The remaining notes are on the crystal's structure and ground state.", "The magnetic order is undecided, since the lowest states are too close to rank with confidence. The spins lie 7.7 Å or more apart and hardly couple, so they would be paramagnetic at all but the lowest temperatures."]}, "run_times": {"this_property": ["r²SCAN+U finite-difference Γ-point phonons with their ground state (32 atoms, 54 k-points, spin-polarised): 19 min on 16 vCPUs (AMD EPYC).", "r²SCAN+U single point with Berry-phase polarisation, 33 runs (32 atoms, 4×4×4 k-mesh, spin-polarised): 49 s to 3.4 min each on 16 vCPUs, summing to 76 min.", "HSE06 single point (32 atoms, 3×3×3 k-mesh, spin-polarised): 84 s on 16 vCPUs (Intel Xeon).", "HSE06 DFPT permittivity and Born charges with their ground state (32 atoms, 3×3×3 k-mesh, spin-polarised): 19 min on 32 vCPUs (AMD EPYC).", "Together these used 36 vCPU-hours."]}}